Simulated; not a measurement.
{"material": "amorphous B₄₆Al₂₈Si₂₆ oxynitride with 50% N", "family": "silicate glasses and oxynitrides", "design": {"base": "B", "second": "Al", "second_percent": 28, "third": "Si", "third_percent": 26, "fourth": null, "fourth_percent": 0, "nitrogen": 50}, "nominal_atomic_percent": {"Al": 12.15, "B": 19.97, "N": 28.3, "O": 28.3, "Si": 11.28}, "method": "One cell of this glass, which learned potentials quenched from the melt and DFT then relaxed. One cell's values scatter about the glass's. Springs kept the hot anions from pairing. So fast a quench leaves more disorder than a real glass has, and the composition may really crystallise or unmix. VASP then calculated the cells in r²SCAN+rVV10 at one k-point, without spin. A cell counts as relaxed if no force is over 0.15 eV/Å. A learned potential proposes how the ions follow a strain or a field, and directions in which it slides are pinned. That can leave one cell's modulus a fifth too high. The moduli are Voigt's averages, an upper bound. Neighbours are counted within 1.32 times the cation's usual distance to its three nearest anions, and their means are over the cations. The mean bond length averages each kind of bond's median. The formation energy is from the elements' crystals and molecules, whose runs had their own cutoff and k-meshes, with no correction. The electrons' responses are plain r²SCAN's. The spectrum is of independent electrons on a finer mesh, with the empty bands raised by HSE06's shift. Tauc's line is fitted where α is 30,000 to 200,000 per cm, and no gap is given where it ends well below the cells' lowest transitions. The index is at 633 nm, from ε∞ in a finite field, with that spectrum's dispersion.", "check_against_measurements": {"summary": "Against measurements on dense films and bulk glasses of oxides and oxynitrides, this method's mean error, and its root-mean-square error in a change, were: density 1% low and 5% (45 cases); Young's modulus 18% low and 21% (29 cases); index 1% high and 3% (34 cases); dielectric constant κ 3% low and 37% (76 cases); Tauc gap 13% low and 23% (31 cases, and 1 with no value). Over amorphous materials of all sorts, they were 1% high and 2% for 50 bond lengths, and 1% high and 13% for 53 coordination numbers. No formation energy or thermal conductivity was compared.", "properties": {"density": {"bar": "met", "least_change_taken_as_resolved": "12%"}, "Young's modulus": {"bar": "missed, with an error in a change of 21% (23% among films), against a bar of 11% and 64% for predicting no change", "least_change_taken_as_resolved": "26%"}, "refractive index": {"bar": "missed, with an error in a change of 4.1% among films, against a bar of 3.5% and 19% for predicting no change", "least_change_taken_as_resolved": "7%"}, "dielectric constant κ": {"bar": "missed, with an error in a change of 37% (45% among films), against a bar of 15% and 90% for predicting no change", "least_change_taken_as_resolved": "57%"}, "Tauc gap": {"bar": "missed, with an error in a change of 23%, against a bar of 9% and 39% for predicting no change", "least_change_taken_as_resolved": "26%"}, "mean bond length": {"bar": "missed, with an error in a change of 2.7% among films, against a bar of 2% and 22% for predicting no change", "least_change_taken_as_resolved": "4%"}, "mean coordination number": {"bar": "missed, with an error in a change of 13% (15% among films), against a bar of 10% and 69% for predicting no change", "least_change_taken_as_resolved": "17%"}}}, "caution": "Some of these results are doubtful; see the notes after them.", "atoms_in_the_cell": {"Al": 12, "B": 20, "N": 28, "O": 28, "Si": 11}, "density_g_per_cm3": 2.448, "youngs_modulus_gpa": 116.047, "mean_coordination": 3.558, "mean_bond_length_angstrom": 1.642, "formation_energy_ev_per_atom": -1.84, "bulk_modulus_gpa": 82.979, "shear_modulus_gpa": 45.799, "failures": [], "structure_from_the_learned_potential": {"cubic_cell_side_angstrom": 10.449, "positions_angstrom": {"Al": [[4.152, 3.891, 9.519], [0.386, 2.723, 3.151], [6.775, 9.072, 9.206], [3.558, 8.817, 8.977], [8.945, 5.183, 10.327], [6.673, 8.231, 2.059], [9.167, 6.035, 7.817], [4.226, 6.757, 2.554], [7.928, 10.12, 4.579], [3.436, 9.39, 1.749], [0.588, 1.176, 6.084], [9.007, 8.111, 0.574]], "B": [[4.194, 3.946, 2.065], [3.591, 1.021, 10.008], [6.368, 6.267, 6.609], [3.282, 0.467, 5.041], [5.218, 7.95, 7.247], [9.61, 7.061, 3.117], [1.164, 9.711, 7.813], [3.158, 0.557, 7.617], [4.708, 1.602, 1.598], [9.376, 8.749, 7.587], [0.621, 4.295, 0.872], [3.935, 4.516, 4.437], [1.575, 8.127, 2.753], [8.044, 1.328, 6.183], [5.362, 9.648, 3.421], [8.02, 3.729, 3.025], [0.329, 6.671, 9.562], [1.347, 0.177, 3.433], [2.251, 7.46, 0.755], [1.713, 4.899, 8.858]], "N": [[9.986, 7.533, 6.866], [6.917, 0.562, 5.864], [4.524, 0.036, 4.31], [3.916, 4.259, 5.705], [4.672, 4.453, 0.776], [1.992, 9.471, 2.826], [9.37, 6.857, 9.67], [8.685, 4.358, 8.594], [1.109, 4.1, 9.909], [3.638, 0.179, 8.918], [0.289, 0.878, 2.775], [5.237, 8.255, 8.619], [3.065, 4.892, 8.389], [7.016, 4.124, 2.345], [1.862, 0.662, 4.744], [4.052, 4.913, 3.138], [3.852, 0.682, 6.42], [1.25, 3.311, 1.662], [9.097, 3.363, 3.739], [2.478, 7.135, 2.107], [3.2, 2.377, 9.979], [6.796, 9.675, 3.249], [0.772, 5.944, 8.362], [7.685, 6.375, 6.566], [9.404, 6.169, 4.278], [4.817, 8.58, 2.564], [5.059, 6.482, 6.801], [1.946, 8.542, 7.981]], "O": [[8.612, 0.946, 1.144], [3.071, 8.453, 0.196], [9.946, 4.972, 1.239], [6.026, 1.523, 1.413], [6.759, 0.298, 9.624], [1.719, 0.498, 7.489], [8.055, 2.454, 6.959], [7.287, 8.472, 0.374], [9.238, 0.85, 5.522], [5.93, 6.54, 1.86], [10.249, 9.812, 7.711], [0.927, 3.88, 4.436], [0.318, 7.733, 3.09], [2.358, 6.473, 6.281], [0.217, 2.485, 7.198], [1.182, 7.016, 0.078], [9.622, 4.638, 6.295], [7.14, 5.168, 10.338], [0.7, 1.243, 0.053], [4.065, 2.57, 2.29], [8.59, 8.596, 4.948], [8.624, 7.371, 2.185], [5.666, 3.819, 8.563], [7.558, 2.668, 10.115], [10.147, 9.385, 0.691], [3.917, 0.532, 0.949], [8.15, 8.783, 8.079], [5.395, 8.841, 6.229]], "Si": [[3.583, 5.434, 6.819], [9.356, 3.359, 7.32], [1.648, 2.589, 0.153], [8.845, 7.169, 5.533], [6.181, 5.029, 1.279], [7.239, 1.243, 0.351], [10.185, 0.474, 1.177], [7.109, 3.863, 9.179], [1.265, 7.171, 7.239], [5.346, 0.008, 5.847], [9.929, 4.566, 4.642]]}}, "structure_relaxed_by_dft": {"cubic_cell_side_angstrom": 10.463, "positions_angstrom": {"Al": [[4.165, 3.901, 9.544], [0.404, 2.72, 3.184], [6.834, 9.104, 9.188], [3.618, 8.84, 8.995], [8.944, 5.214, 10.349], [6.671, 8.236, 2.056], [9.221, 6.034, 7.824], [4.23, 6.747, 2.554], [7.906, 10.146, 4.584], [3.419, 9.394, 1.754], [0.453, 1.01, 6.186], [9.008, 8.134, 0.574]], "B": [[4.198, 3.958, 2.088], [3.615, 1.021, 10.056], [6.392, 6.246, 6.62], [3.224, 0.396, 5.087], [5.249, 7.953, 7.223], [9.598, 7.048, 3.108], [1.247, 9.759, 7.772], [3.202, 0.591, 7.681], [4.714, 1.602, 1.626], [9.429, 8.82, 7.46], [0.614, 4.301, 0.886], [3.918, 4.522, 4.462], [1.566, 8.088, 2.745], [7.968, 1.375, 6.14], [5.34, 9.625, 3.428], [8.038, 3.715, 3.037], [0.326, 6.704, 9.569], [1.314, 0.117, 3.479], [2.276, 7.458, 0.727], [1.719, 4.914, 8.879]], "N": [[10.027, 7.545, 6.854], [6.866, 0.573, 5.856], [4.479, 0.007, 4.307], [3.878, 4.247, 5.725], [4.681, 4.471, 0.797], [1.968, 9.44, 2.835], [9.379, 6.876, 9.676], [8.69, 4.362, 8.607], [1.128, 4.107, 9.927], [3.711, 0.192, 8.964], [0.303, 0.871, 2.799], [5.296, 8.275, 8.59], [3.077, 4.912, 8.417], [7.027, 4.102, 2.354], [1.782, 0.542, 4.833], [4.059, 4.924, 3.165], [3.844, 0.643, 6.448], [1.24, 3.313, 1.677], [9.121, 3.368, 3.757], [2.486, 7.117, 2.072], [3.225, 2.377, 10.015], [6.778, 9.666, 3.264], [0.774, 5.961, 8.375], [7.709, 6.422, 6.607], [9.377, 6.175, 4.281], [4.803, 8.566, 2.557], [5.081, 6.464, 6.806], [1.968, 8.574, 7.998]], "O": [[8.643, 0.989, 1.154], [3.122, 8.456, 0.187], [9.95, 4.994, 1.241], [6.03, 1.51, 1.411], [6.805, 0.304, 9.64], [1.771, 0.561, 7.598], [7.987, 2.52, 6.899], [7.288, 8.483, 0.357], [9.157, 0.879, 5.47], [5.959, 6.537, 1.901], [10.362, 9.892, 7.379], [0.94, 3.933, 4.427], [0.314, 7.675, 3.07], [2.387, 6.498, 6.303], [0.116, 2.409, 7.215], [1.195, 7.087, 0.035], [9.643, 4.653, 6.314], [7.143, 5.188, 10.362], [0.724, 1.243, 0.075], [4.087, 2.581, 2.319], [8.611, 8.64, 4.994], [8.615, 7.389, 2.179], [5.673, 3.837, 8.579], [7.555, 2.682, 10.132], [10.143, 9.41, 0.708], [3.905, 0.53, 0.998], [8.267, 8.921, 8.076], [5.408, 8.82, 6.184]], "Si": [[3.593, 5.432, 6.841], [9.321, 3.357, 7.312], [1.664, 2.603, 0.166], [8.854, 7.189, 5.537], [6.198, 5.033, 1.302], [7.261, 1.256, 0.362], [10.214, 0.485, 1.201], [7.115, 3.882, 9.2], [1.286, 7.189, 7.256], [5.313, 10.457, 5.832], [9.944, 4.584, 4.649]]}}, "notes_on_the_results": {"known_limit": "Over the 6 cells of amorphous B₄₆Al₂₈Si₂₆ oxynitride with 50% N, 13 of the 119 B atoms have only two neighbours. The learned potential's fast quench often leaves such atoms, so boron's coordination here, and the properties that depend on it, needn't be a real glass's."}, "run_times": ["melt and quench on the learned potential PET-MAD-S 1.6 (with VASP's single points, to correct its pressure), 6 runs (97 to 99 atoms): 4,022 to 7,619 s each on 4 vCPUs (AMD EPYC, Intel Xeon).", "r²SCAN+rVV10 relaxation in VASP, 6 runs (97 to 99 atoms): 150 to 944 s each on 16 vCPUs (AMD EPYC, Intel Xeon).", "r²SCAN response to a field in VASP, 4 runs (99 atoms): 555 to 1,281 s each on 16 vCPUs (AMD EPYC, Intel Xeon).", "r²SCAN+rVV10 force constants in VASP, 4 runs (99 atoms): 331 to 823 s each on 16 vCPUs (AMD EPYC).", "r²SCAN+rVV10 elastic constants in VASP, 6 runs (97 to 99 atoms): 567 to 1,296 s each on 16 vCPUs (AMD EPYC, Intel Xeon).", "HSE06 levels in VASP, 4 runs (99 atoms): 77 to 113 s each on 16 vCPUs (AMD EPYC, Intel Xeon).", "r²SCAN optical spectrum in VASP, 4 runs (99 atoms): 344 to 536 s each on 16 vCPUs (AMD EPYC, Intel Xeon)."]}